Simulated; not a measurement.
{"formula": "CrCoRh6", "space_group": "P4/mmm", "property": "plasma frequency and Fermi velocity", "method": {"name": "r²SCAN", "program": "The DFT code and BoltzTraP2 26.3.1", "known_error": "In our tests on 28 metals, its plasma frequencies missed the measured ones by 13% in the median and were mostly too high, most of all in the magnets Fe and FeSn, at 1.7 and 2.6 times the measured."}, "notes": ["BoltzTraP2 interpolated the bands from 11340 irreducible k-points. The sums over the Fermi surface are at 300 K, without spin–orbit coupling. The plasma frequency is Drude's, unscreened. All electrons are taken to have one mean free path λ, which isn't calculated. Correlations that make electrons heavier are left out.", "These are the figures of the magnetic order that is given, and can change much with that order.", "The remaining notes are on the crystal's structure and ground state.", "r²SCAN puts the magnetic metals Cr, Fe and Co too low in energy beside many of their compounds, so one that has been made can seem unstable, most of all where that element is among its competing phases.", "r²SCAN can give a metal moments that are too large, or that the real one lacks, and can choose the wrong order."], "values": {"plasma_frequency_eV": 5.67, "rms_fermi_velocity_1e5_m_per_s": 4.28, "resistivity_times_mean_free_path_1e-16_ohm_m2": 7.05, "lowest_plasma_frequency_eV": 5.66, "highest_plasma_frequency_eV": 5.67, "resistivity_times_mean_free_path_along_best_axis_1e-16_ohm_m2": 6.94, "resistivity_times_mean_free_path_along_worst_axis_1e-16_ohm_m2": 7.11}, "structure": {"cell": {"a": 5.338, "c": 3.753}, "sites": [["Cr", "1a", 0, 0, 0], ["Co", "1c", 0.5, 0.5, 0], ["Rh", "2f", 0, 0.5, 0], ["Rh", "4k", 0.2497, 0.2497, 0.5]], "relaxed_in": "r²SCAN", "starting_structure": "a calculated one from the Alexandria database"}, "ground_state": {"method": "r²SCAN", "program": "dft", "energy_above_hull_meV_per_atom": 19, "magnetic_order": "antiferromagnetic"}, "notes_on_the_results": {"notes": ["The plasma frequency is 5.67 eV in the ab plane and 5.66 along c, with a root mean square of 5.67. On their own k-mesh, these sums have 0.90 states per eV and atom at the Fermi level.", "The resistivity times λ is 7.11 × 10⁻¹⁶ Ω m² in the ab plane and 6.94 along c, with a harmonic mean of 7.05."]}, "run_times": {"this_property": ["r²SCAN single point with band energies, 74 runs (16 atoms, 400 k-points, spin-polarised): from 31 s (bands at 307 k-points) to 1.8 min (bands at 306 k-points) on 16 vCPUs (AMD EPYC), summing to 77 min.", "BoltzTraP2, band interpolation and Boltzmann transport, 5 runs (16 atoms, 36 bands): from 5 s (48 irreducible k-points) to 28 s (1,521 irreducible k-points) on 4 vCPUs (Intel Xeon), summing to 57 s.", "BoltzTraP2, band interpolation and Boltzmann transport, 2 runs (16 atoms, 36 bands): 2.6 min (4,212 irreducible k-points) and 11 min (11,340 irreducible k-points) on 32 vCPUs.", "Together these used 28 vCPU-hours."]}}